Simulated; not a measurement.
{"material": "A free film of rock salt (Fm-3m) MgO with (110) faces, 7 layers of cations thick, at its crystal's own lattice, bare", "series": ["A free film of rock salt (Fm-3m) MgO with (110) faces, at its crystal's own lattice, bare. What changes is the thickness.", "A free film of a compound in the phase rock salt (Fm-3m) with (110) faces, 7 layers of cations thick, at its crystal's own lattice, bare. What changes is the compound."], "method": "Plane-wave PAW DFT in VASP 6.6.1, with static nuclei and a 600 eV cutoff, on a neutral periodic film of Mg7O7 with 14 Å of vacuum and a dipole correction. It was cut from the crystal's r²SCAN+rVV10 structure (indexed on a cell of 4.187, 4.187 and 4.187 Å at 90.0°, 90.0° and 90.0°), with a face of 2.961 × 4.187 Å at 90.0°. Energies are on a 5×2 k-mesh that is shifted off Γ. Levels are on a 6×4 one with Γ, which can miss a band's edge, and so are HSE06's energies, as differences from r²SCAN+rVV10's. One-shot HSE06 is HSE06's energy and levels on r²SCAN+rVV10's orbitals, without self-consistency. There is no vibrational energy, substrate or electrode. The learned potential PET-MAD, with an electrostatic term of ours, relaxed 124 arrangements of a face on 1 cut between the layers of cations, with the inside held, and then 10 whole films. It also relaxed 1 start made from the forms that like films take at another thickness or strain, in a smaller cell or in a like compound. With steps from PET-MAD, r²SCAN+rVV10 relaxed 1 structure. No larger cell was searched, and no other phase unless this film or a like one fell into it. Every atom was free, with no symmetry. The other functionals' values are single points on that structure and on its crystal's. By our own marks, a film keeps its phase if at most a twentieth of its middle layers' bonds break, as few are new, and as vectors they lie within 0.35 Å of the crystal's on average. A bond that moves by over 1.2 Å counts as broken.", "known_errors": ["r²SCAN+rVV10's bare surface energies, as means over Wulff shapes, against 17 measured on oxides, nearly all by calorimetry on powders: 28% off on average (our mark is 25%), and 7 are too large in size; the changes between them are 79% off (mark 50%), and 37 of 49 go the right way. This missed our marks. The measurements disagree too: monoclinic ZrO2 has 3.45 J/m² by its heat of solution (Radha et al., 2009), and 1.93 by that of adsorbing water (Drazin and Castro, 2015).", "r²SCAN+rVV10's shifts of the outer atoms, against 18 from diffraction on TiO2, Al2O3, MgO and ZnO: 64% off on average (our mark is 40%), and 12 are too large in size; 16 of 18 have the right sign. This missed our marks.", "The crystals' ionisation energies in HSE06, one-shot or self-consistent, against 9 from photoemission on oxides and GaN: 7% off on average (our mark is 10%), and 3 are too large in size; the changes between them are 71% off (mark 50%), and 24 of 27 go the right way. This missed our marks.", "A search with twice the effort, from another seed, found a lower form, by over 0.02 J/m², in 0 of 40 bare films that keep their phase. The largest gain was 0.00 J/m², or 0% of their mean surface energy.", "The records give the forms so found, but a film with no such start may have missed as much.", "In PBEsol, Quantum ESPRESSO's energies for each area differ from VASP's by 1.1% on average, in 82 of our bare films.", "On average over the 12 of our bare MgO films that had both, one-shot HSE06 differs from self-consistent HSE06 by 0.3% in the energy for each area, +0.18 eV (+3.1%) in the ionisation energy and +0.05 eV (+1.3%) in the gap."], "thickness_at_the_crystal's_density_nm": 1.04, "r²SCAN+rVV10_phase": "Of the 30 bonds that its middle has as cut, it has broken 0, and it has made 0 new. As vectors they lie 0.05 Å from the crystal's. The coordination there is 6.0. So it keeps its phase.", "energies": {"about": "The film's energy over that of its crystal, for the area of its two faces, so it's their mean.", "surface_energy_J_per_m2": {"r²SCAN+rVV10": 2.706, "r²SCAN": 2.523, "PBEsol": 2.37, "LDA": 2.551, "one-shot HSE06": 2.415, "HSE06": 2.408, "spread_as_percent_of_the_main_value": 12}, "the_compound's_usual_phase": "rock salt (Fm-3m)", "the_film's_energy_over_that_phase's_crystal_meV_per_cation": {"r²SCAN+rVV10": 598.1, "r²SCAN": 557.8, "PBEsol": 523.9, "LDA": 563.9, "one-shot HSE06": 533.8, "HSE06": 532.3}}, "r²SCAN+rVV10_stress": {"about": "The film's stress beyond its crystal's, as the mean of its two faces. It's positive where a face would shrink, and x is along the cell's first axis.", "surface_stress_N_per_m": {"xx": -4.76, "yy": 6.92, "xy": 0.0}}, "levels_eV": {"the_top's_vacuum_over_the_bottom's": {"r²SCAN+rVV10": 0.0, "r²SCAN": 0.0, "PBEsol": 0.0, "LDA": 0.0, "HSE06": 0.0}, "about_the_edges": "Against the vacuum beside each face. The film's own edges are its last filled and first empty levels, wherever in the film they lie. The crystal's edges are those of the bulk, placed by the mean potential at the middle layers' cations, so they leave out surface states and confinement.", "the_film's_own_edges": {"r²SCAN+rVV10": {"top": {"ionisation_energy": 4.85, "electron_affinity": 2.24}, "bottom": {"ionisation_energy": 4.85, "electron_affinity": 2.24}, "gap": 2.61}, "one-shot HSE06": {"top": {"ionisation_energy": 5.69, "electron_affinity": 2.15}, "bottom": {"ionisation_energy": 5.69, "electron_affinity": 2.15}, "gap": 3.54}, "HSE06": {"top": {"ionisation_energy": 5.49, "electron_affinity": 1.99}, "bottom": {"ionisation_energy": 5.49, "electron_affinity": 1.99}, "gap": 3.49}}, "the_crystal's_edges": {"r²SCAN+rVV10": {"top": {"ionisation_energy": 5.9, "electron_affinity": 0.15}, "bottom": {"ionisation_energy": 5.9, "electron_affinity": 0.15}, "gap": 5.75}, "one-shot HSE06": {"top": {"ionisation_energy": 6.68, "electron_affinity": 0.08}, "bottom": {"ionisation_energy": 6.68, "electron_affinity": 0.08}, "gap": 6.6}, "HSE06": {"top": {"ionisation_energy": 6.46, "electron_affinity": -0.18}, "bottom": {"ionisation_energy": 6.46, "electron_affinity": -0.18}, "gap": 6.63}}}, "r²SCAN+rVV10_structure": {"about": "Coordinations are Hoppe's effective ones, with their weighted bond lengths. An anion's charge is Bader's, with its hydrogens'. A face's anions are those down to 1.2 Å under its outer layer of cations.", "space_group_within_0.05_A": "Pmmm", "its_cut_leaves_two_like_faces": true, "the_crystal": {"coordination": 6.0, "bond_A": 2.093, "bader_charge_e": 1.67, "anions": ["1 O on 6 cations at 2.09 Å, -1.67 e"]}, "layers_of_cations_from_the_top": {"coordination": [3.9, 5.9, 6.0, 6.0, 6.0, 5.9, 3.9], "bond_A": [2.038, 2.077, 2.096, 2.091, 2.096, 2.077, 2.038], "bader_charge_e": [1.65, 1.66, 1.67, 1.67, 1.67, 1.66, 1.65]}, "spacings_between_them_A": [1.285, 1.569, 1.459, 1.458, 1.569, 1.285], "their_changes_from_the_crystal's_percent": [-13.2, 6.0, -1.5, -1.5, 6.0, -13.2], "each_face's_anions_and_any_foreign_ones_inside": {"top": ["1 O on 4 cations at 2.06 Å, -1.64 e"], "bottom": ["1 O on 4 cations at 2.06 Å, -1.64 e"]}, "cell_A": [[2.961, 0.0, 0.0], [0.0, 4.187, 0.0], [0.0, 0.0, 22.8]], "fractional_positions": {"O": "0.4983 0.9995 0.6928; 0.9983 0.4995 0.6304; 0.4982 0.9995 0.5647; 0.9982 0.4995 0.5000; 0.4984 0.9995 0.4353; 0.9986 0.4995 0.3696; 0.4987 0.9995 0.3072", "Mg": "0.4983 0.4995 0.6891; 0.9983 0.9995 0.6328; 0.4982 0.4995 0.5640; 0.9983 0.9995 0.5000; 0.4983 0.4995 0.4360; 0.9986 0.9995 0.3672; 0.4987 0.4995 0.3109"}}, "run_times": ["a crystal's r²SCAN+rVV10 relaxation in VASP, with steps from PET-MAD (2 atoms): 89 s on 8 vCPUs (AMD EPYC).", "a search of the faces with the learned potential PET-MAD, 2 runs (14 atoms): 49 to 67 s each on 16 vCPUs (AMD EPYC, Intel Xeon).", "a film's r²SCAN+rVV10 relaxation in VASP, with steps from PET-MAD (14 atoms): 252 s on 8 vCPUs (AMD EPYC).", "relaxations with the learned potential PET-MAD (14 atoms): 30 s on 8 vCPUs (AMD EPYC).", "a film's single points in VASP, in r²SCAN+rVV10, r²SCAN, PBEsol and the LDA, with Bader's charges by critic2 (14 atoms): 254 s on 8 vCPUs (AMD EPYC).", "a film's one-shot HSE06 single point in VASP, after one in r²SCAN+rVV10 (14 atoms): 141 s on 16 vCPUs (AMD EPYC).", "a film's HSE06 single point in VASP, after one in r²SCAN+rVV10 (14 atoms): 468 s on 16 vCPUs (AMD EPYC).", "a crystal's single points in VASP, in r²SCAN+rVV10, r²SCAN, PBEsol and the LDA, with Bader's charges by critic2, 2 runs (2 atoms): 75 to 153 s each on 8 vCPUs (AMD EPYC, Intel Xeon).", "a crystal's one-shot HSE06 single point in VASP, after one in r²SCAN+rVV10, 2 runs (2 atoms): 71 to 81 s each on 8 vCPUs (AMD EPYC).", "a crystal's HSE06 single point in VASP, after one in r²SCAN+rVV10, 2 runs (2 atoms): 366 to 424 s each on 16 vCPUs (AMD EPYC)."]}